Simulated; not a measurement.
{"formula": "Li5SnAs3", "space_group": "C2/c", "property": "electric field gradients and quadrupole couplings", "method": {"name": "r²SCAN", "program": "dft", "known_error": "In our tests on 74 crystals, 83 quadrupole couplings of various elements lay typically 10% from the measured ones, and within 25% four times in five, though small ones can be far off."}, "notes": ["The gradients are for atoms at rest. Vzz is the tensor's principal value of largest size. A coupling is the size of eQVzz/h, for the isotope's tabulated quadrupole moment Q (Stone, IAEA, INDC(NDS)-0833, 2021). A site's number counts its element's sites in the structure's order.", "Spin–orbit coupling is left out, which can move the gradients at and beside Sn. In our tests it moved some heavy elements' by next to nothing, and Bi's in Bi₂Se₃ by over half."], "caution": "Some of these results are doubtful; see the notes after them.", "structure": {"cell": {"a": 13.707, "b": 6.168, "c": 8.762, "beta": 108.36}, "sites": [["Li", "4e", 0, 0.2484, 0.25], ["Li", "8f", 0.163, 0.2583, 0.5717], ["Li", "8f", 0.1694, 0.2541, 0.0882], ["Sn", "4e", 0, 0.7335, 0.25], ["As", "4a", 0, 0, 0], ["As", "8f", 0.1663, 0.4901, 0.8275]], "relaxed_in": "r²SCAN", "starting_structure": "a calculated one from the Alexandria database"}, "values": {"sites": {"Li1": {"Vzz_1e21_V_per_m2": 0.06, "asymmetry": 0.36, "isotope": "7Li", "quadrupole_coupling_size_MHz": 0.06, "highest_NQR_line_MHz": 0.03}, "Li2": {"Vzz_1e21_V_per_m2": 0.12, "asymmetry": 0.37, "isotope": "7Li", "quadrupole_coupling_size_MHz": 0.12, "highest_NQR_line_MHz": 0.061}, "Li3": {"Vzz_1e21_V_per_m2": 0.04}, "Sn": {"Vzz_1e21_V_per_m2": -13.5, "asymmetry": 0.89}, "As1": {"Vzz_1e21_V_per_m2": 29.5, "asymmetry": 0.16, "Vzz_axis": "towards a neighbouring Sn", "isotope": "75As", "quadrupole_coupling_size_MHz": 222, "highest_NQR_line_MHz": 111}, "As2": {"Vzz_1e21_V_per_m2": 23.3, "asymmetry": 0.08, "Vzz_axis": "along its bonds to Li and Sn", "isotope": "75As", "quadrupole_coupling_size_MHz": 175, "highest_NQR_line_MHz": 87.7}}}, "ground_state": {"method": "r²SCAN", "program": "dft", "energy_above_hull_meV_per_atom": 9, "magnetic_order": "none"}, "notes_on_the_results": {"notes": ["By Löwdin's projections, As1's p orbital along the axis of Vzz holds 1.07 electrons, and the two across it 1.67 each on average; As2's p orbital along the axis of Vzz holds 1.17 electrons, and the two across it 1.65 each on average. These counts move charge from anions to cations, so they compare only between sites with like neighbours, and to about 0.03 electron. In our tests such counts followed large changes of a gradient, but not always those of about 10%.", "At Li1, Li2, Li3 and Sn, a coarser mesh of k-points may change the gradient by up to a quarter, or by 0.04 × 10²¹ V/m² where it is small.", "At Li3 the asymmetry comes out as 0.78, and 7Li's coupling and highest NQR line as 0.037 and 0.02 MHz. Only Vzz is given as a value, and it shows only that the gradient is near zero, since in a metal so small a one may be mostly the k-mesh's noise.", "Where the asymmetry is near 1, Vzz's sign and axis say little.", "The remaining notes are on the crystal's structure and ground state.", "The ground state's bands, in r²SCAN, touch or overlap only slightly, and that functional can close a real gap."]}, "run_times": {"this_property": ["r²SCAN single point with electric field gradients, 2 runs (18 atoms): 6 s (240 k-points) and 36 s (576 k-points) on 16 vCPUs.", "r²SCAN single point (18 atoms, 240 k-points): 10 s on 16 vCPUs (AMD EPYC).", "Together these used 14 vCPU-minutes."]}}